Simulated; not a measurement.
{"formula": "Nd(ClO4)3", "space_group": "P6_3/m", "property": "refractive index and optical absorption", "method": {"name": "r²SCAN by independent particles, moved to HSE06's gap, without excitons, local fields, phonons or spin–orbit coupling", "program": "our DFT code", "known_error": "We have no test with 4f electrons held in the core, and in our tests on 54 other crystals with direct gaps over 1.2 eV, it missed the refractive index measured below the gap by 3% on average."}, "notes": ["The 4f electrons of Nd are held in the core, so every transition from or to them is missing, and the real crystal can absorb light below these onsets.", "The onsets share the error of HSE06's gap. In our tests on 19 crystals other than halides to which it gave over 6 eV, HSE06 missed the measured gap, mostly an edge of absorption, by 0.65 eV on average, and was usually too narrow.", "Coordinates of k are in the reciprocal axes of the conventional cell.", "The remaining notes are on the crystal's structure and ground state.", "Nd is calculated as trivalent, with its 4f electrons held in the core, so their moment and levels are left out. Its PAW file is pslibrary's, regenerated with an added f projector that was set by agreement with VASP.", "The gap in r²SCAN is usually too narrow, but the 4f levels that are left out, above all Pr's and Tb's, can really lie inside a wide gap, and make the real one narrower still."], "caution": "The crystal's structure or ground state is in some doubt; see the notes after the results.", "values": {"refractive_index_at_long_wavelengths": 1.65, "electronic_permittivity": 2.72, "refractive_index_at_589_nm": 1.66, "birefringence_at_long_wavelengths": 0.004, "birefringence_at_589_nm": 0.003, "abbe_number": 64, "onset_of_direct_absorption_at_1_per_μm_eV": 7.26, "onset_above_band_gap_eV": 0.25, "onset_of_direct_absorption_at_10_per_μm_eV": 7.72, "direct_absorption_at_589_nm_per_μm": 0, "efficiency_of_an_ideal_solar_cell_0.5_μm_thick_by_direct_absorption_percent": 0.0}, "structure": {"cell": {"a": 9.337, "c": 5.843}, "sites": [["Nd", "2c", "1/3", "2/3", 0.25], ["Cl", "6h", 0.3858, 0.0935, 0.25], ["O", "6h", 0.0253, 0.469, 0.25], ["O", "6h", 0.2122, 0.0165, 0.25], ["O", "12i", 0.1992, 0.7447, 0.5495]], "relaxed_in": "r²SCAN", "starting_structure": "a measured one from the Crystallography Open Database"}, "ground_state": {"method": "r²SCAN", "program": "our DFT code", "energy_above_hull_meV_per_atom": 106, "magnetic_order_without_4f_moments": "none"}, "notes_on_the_results": {"notes": ["Every transition is moved up by 1.25 eV, which makes the least direct gap 7.08 eV, as in HSE06. The band gap in HSE06 is 7.01 eV, and without phonons nothing is absorbed between the two.", "The transition across r²SCAN's least direct gap, at a point near k = (0.08, 0.03, 0), is weak: its Kane energy 2|p|²/m is 0.08 eV, as a mean over polarisations (0.00 across c and 0.24 along c). Several states lie at each end, and the Kane energy is summed over those at one end. The first transition at that point whose mean Kane energy is 1 eV or more lies 0.23 eV higher.", "Some polarisation reaches 1 per μm at 7.11 eV, and at 7.29 eV all of them do, a spread of 0.19 eV. By axis, it is first reached at 7.29 eV across c and 7.11 eV along c.", "Up to 14 eV, the mean ε₂, smoothed by 0.1 eV, has peaks of 2.7 at 8.3 eV, 5.4 at 10.5 eV and 2.6 at 13.1 eV.", "The remaining notes are on the crystal's structure and ground state.", "Learned potentials relaxed some other structures of this formula and put them higher, and DFT didn't calculate them, so one may still be lower."]}, "run_times": {"this_property": ["Our DFT code, HSE06 single point with band energies (32 atoms, 16 k-points, bands at 3 k-points): 1.7 min on 16 vCPUs (AMD EPYC).", "Our DFT code, r²SCAN single point with independent-particle optics (32 atoms, 45 k-points, 216 bands, k·p interpolation between the k-points): 2.0 min on 4 vCPUs (AMD EPYC).", "Our DFT code, r²SCAN single point with independent-particle optics (32 atoms, 45 k-points, 1 k-point for the optics, 76 empty bands): 38 s on 4 vCPUs (AMD EPYC).", "Together these used 37 vCPU-minutes."]}}